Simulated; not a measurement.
{"formula": "Nb2O5", "space_group": "C2/c", "property": "point defect", "of": {"defect": "interstitial Li"}, "method": {"name": "r²SCAN supercell at one k-point, searched from several starting structures in PBEsol, corrected for its size, and set against HSE06's band edges, with the energies of the states that are stable or nearly so from a larger supercell of 168 atoms", "program": "VASP 6.6.1, with our DFT code for the band edges and the permittivity, and pydefect 0.10.1 for the correction", "known_error": "This sort of defect wasn't checked systematically, but donors' levels deeper than 0.1 eV were 0.4 eV from measured ones on average, and anion vacancies' 0.6 eV; formation energies were 0.5 eV off for Schottky and Frenkel pairs, nearly all in halides, and a like calculation of neutral oxygen vacancies was 0.8 eV off; those tests had no larger supercell."}, "notes": ["Charges from +1 to −1 were calculated, in a supercell of 70 atoms whose images lie 9.7 Å apart. There, at one mean-value k-point, away from Γ, VASP relaxed 18 defect structures with PBEsol, and then, with r²SCAN, the best at each charge that the defect held. A relaxation stops, often at its first step in the second functional, once it is predicted to gain under 4 meV more in the first or 8 meV in the second, and that gain is counted. One that runs out of steps may have up to 50 meV left. The size correction (after Kumagai and Oba) uses a static permittivity of 17 to 58 by axis.", "Only its likeliest places were calculated, so a lower one may have been missed. Only the nearest neighbours are listed, so longer bonds may be left out. In such a compound of Nb, HSE06's gap may be too wide as well as too narrow, and the levels' depths err with it. The edges' error also passes into the formation energies of charged states, and of those with a shallow or localised carrier.", "The remaining notes are on the crystal's structure and ground state.", "In a wide-gap oxide of Ti, V, Nb, Ta, Mo or W, the gap in r²SCAN is typically 0 to 15% below the measured edge of absorption, by our tests."], "caution": "Some of these results are doubtful; see the notes after them.", "structure": {"cell": {"a": 12.795, "b": 4.893, "c": 5.579, "beta": 104.56}, "sites": [["Nb", "8f", 0.1403, 0.2423, 0.251], ["O", "4e", 0, 0.1058, 0.25], ["O", "8f", 0.1099, 0.4453, 0.9733], ["O", "8f", 0.2055, 0.07, 0.6281]], "relaxed_in": "r²SCAN", "starting_structure": "a measured one from the Crystallography Open Database"}, "values": {"host_band_gap_eV": 4.07, "stable_charges": [1, 0], "further_charges_may_be_stable": true, "transition_levels": [{"charges": "+1/0", "above_valence_band_eV": null, "below_conduction_band_eV": null}], "formation_energy_with_fermi_level_at_valence_band_top_eV": {"+1": -3.24, "0": null}, "formation_energy_with_fermi_level_in_mid_gap_eV": -1.2, "growth_for_these_energies": {"favours_the_defect": "most", "chemical_potentials_from_elements_at_0_K_eV": {"Li": -2.44}, "in_equilibrium_with": ["solid Nb₁₂O₂₉ from the Materials Project", "solid LiNb₃O₈ from the Materials Project"]}, "unpaired_electrons": {"+1": 0, "0": 1}}, "ground_state": {"method": "r²SCAN", "program": "our DFT code", "energy_above_hull_meV_per_atom": 0, "magnetic_order": "none"}, "notes_on_the_results": {"notes": ["Aligned by the mean electrostatic potential, HSE06's valence-band top lies 0.70 eV below r²SCAN's, and its conduction-band bottom 0.35 eV above r²SCAN's, whose gap is 3.02 eV with the supercell's settings. Unless it is said below, a deep level stays put while those edges move, so its depth changes by that edge's shift.", "With r²SCAN, VASP also relaxed the states that are stable or nearly so in a larger supercell, of 168 atoms whose images lie 12.8 Å apart, and corrected them likewise. That changed their energies by 0.00 eV at +1 and −0.01 eV at 0 with the electron trapped. The results include those changes, while the structures, the relaxation that follows a capture and any other state's energy are the first cell's. Counting from the valence-band top, the first cell alone gave (+1/0) at 3.91 eV. Not all of that is settled.", "It isn't known whether the defect can turn negative.", "At a charge of +1, it has 4 O at 1.88 to 2.07 Å. At a charge of 0 the defect has the localised electron. 49% of its orbital is on one Nb, with 10% on another Nb nearby. The first Nb's 6 bonds to O, of 1.82 to 2.25 Å, lengthen by between 0.00 and 0.10 Å.", "From its element at 0 K, whatever else that would form, it costs 2.44 eV less.", "The following capture's numbers are only for information, and aren't settled, since the energy of one of its two charges isn't. At a charge of 0 the defect can capture a hole from the valence-band top, which frees 3.90 eV. The atoms then move, by 0.9 amu^½ Å in mass-weighted distance, and give 0.51 eV to phonons, so the emission peaks at 3.40 eV. Of that relaxation, 0.24 eV is the correction for the cell's size, mostly for the ions' polarisation beyond it. The motion and its forces are only those within the cell. By the forces that set off that motion, the phonons' mean energy is 85 meV, and so the Huang–Rhys factor is 6.0. That makes the band 0.49 eV wide at half its height in the cold, and 0.51 eV at 300 K. The two states' parabolas cross 5.7 eV up, which is the classical barrier to capture without light. Any error in HSE06's gap passes into these energies.", "At a charge of 0 the electron is loosely trapped. In our tests such ones came out up to 1.1 eV deeper than in HSE06, so that charge's energy and levels aren't settled.", "These numbers aren't settled, and are only for information. With the Fermi level at the valence-band top, the formation energy came out at 0.67 eV at a charge of 0. A localised carrier's energy is from an orbital of the distorted cell without it, and moves with its band edge from r²SCAN to HSE06. Counted from the valence-band top, the runs put the level (+1/0) at 3.90 eV.", "O₂ is taken as no richer than at 1000 K and 1 bar, and all else is at 0 K. With the Fermi level less than 3.24 eV above the valence-band top its energy is below zero, so it would form until it had pushed the Fermi level back."]}, "run_times": {"this_property": ["Our DFT code, r²SCAN single point (14 atoms, 60 k-points): 4 s on 4 vCPUs (AMD EPYC).", "Our DFT code, HSE06 single point with band energies (14 atoms, 36 k-points, bands at 7 k-points): 54 s on 16 vCPUs (AMD EPYC).", "Our DFT code, r²SCAN single point with band energies (14 atoms, 120 k-points, bands at 4 k-points): 5 s on 4 vCPUs (AMD EPYC).", "Our DFT code, r²SCAN DFPT Γ-point phonons, permittivity and Born charges with their ground state (14 atoms, 60 k-points, 60-point k-mesh for the density and further k-points of its own for the field's response): 16 s on 16 vCPUs (AMD EPYC).", "pydefect, finite-size charge corrections, 24 runs: 2 to 3 s each on 4 vCPUs, summing to 55 s.", "Its runs, timed or not, include those on the perfect crystal, and any on an element, but not those behind its hull of competing phases."]}}